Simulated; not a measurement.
{"fragment": "vtms", "formula": "SiC5H12", "abbreviations": {"vtms": "vinyltrimethylsilane, SiC5H12"}, "face": "η₂-CuAl(001)", "about": "Part of a network of reactions for the thermal atomic layer deposition of CuAl on itself. The slab was cut from the crystal at rev-vdW-DF2's lattice (a = 12.064, b = 4.085, c = 6.914 Å), and is 11.3 Å thick, with its lowest 70% of atoms held and Al and Cu outermost. That cell is monoclinic, with β = 124.9°. In rev-vdW-DF2 it had the lowest surface energy of 43 endings of 6 low-index faces that aren't polar, each in its smallest cell, at chemical potentials midway between those of the film's equilibria with its two neighbouring solids. In rev-vdW-DF2's tests of this slab with Cl, CO and an adatom, a finer k-mesh than the energies' moved an energy of adsorption by up to 0.02 eV (1.6%), a wider cell (where the site was the same) by 0.01 eV (1.1%), and more held layers by 0.05 eV (3.6%), where the percentages are of those energies' mean size. The film is taken to be this form of the crystal, though it may grow in another, or be amorphous.", "method": "Plane-wave PAW DFT. rev-vdW-DF2 made the structures and vibrations, from starts that learned potentials proposed, and r²SCAN+rVV10, optB88-vdW and RPBE are single points on those structures. optB88-vdW is close kin to rev-vdW-DF2, so their agreement shows little, and RPBE has no dispersion, so it binds large fragments too weakly. A star marks what is adsorbed. Each fragment is alone in its cell on a clean face, where a film that grows is crowded and rough. Energies are electronic, with no zero-point energy unless they say so. The slab is Al60Cu55, with its lowest 80 atoms held, in a cell of 1.23 nm² by 30 Å, with a dipole correction. Its k-mesh is 2×2 shifted for structures and 3×3 shifted for energies, which are extrapolated from a Gaussian smearing of 0.2 eV. Each energy had a search for lower electronic states. rev-vdW-DF2's also tested for a magnet, and the other methods have spin only where it found one. Free molecules and solids were relaxed in rev-vdW-DF2 too, in cells and meshes of their own, and each method has one cutoff for them and the slab. Atoms count as bonded within 1.22 times the sum of their covalent radii plus 0.1 Å, and hollows of different stacking aren't told apart. Wavenumbers are with the slab held still, so by the reduced mass the stretch of a bond to one of its atoms is too low, by up to about half where that atom is much the lighter.", "search": "The learned potential PET-MAD relaxed 112 starts, which were made by bringing the free molecule down onto the face, so a form that lies behind a barrier isn't among them. It then tried 96 changes to the lowest. Another learned potential relaxed 144 more starts. DFT relaxed 2 of the proposed structures.", "known_errors": ["Against 9 binding energies of H, O and small molecules on Ru, Rh and Ir, derived from measurements, the mean absolute error was 0.33 eV (29% of the mean size) in rev-vdW-DF2, 0.49 (43%) in r²SCAN+rVV10, 0.33 (29%) in optB88-vdW and 0.29 (25%) in RPBE. In rev-vdW-DF2, all of them were too strong. RPBE's error is mostly that of NH₃ and two alkanes, which it binds too weakly or not at all. In rev-vdW-DF2, 7 differences between them of over 0.2 eV (0.61 on average) were 25% off, and 100% had the right sign. So rev-vdW-DF2 missed our pass mark (0.2 eV and 25%, with differences under 50% off and 85% right in sign). Trends between faces are barely tested. No measured case had a halogen, a precursor or a large ligand, or was on Mo or a compound.", "A random 75 early fragments were searched again, about three times as hard and from another seed. In rev-vdW-DF2 that found a state over 0.1 eV lower (3% of a mean formation energy) in 6 of them, by at most 0.8 eV. The larger ones among them had had about 50 to 65 starts on PET-MAD, where later ones have 112."], "adsorption_energy_eV": {"reaction": "vtms(g) → vtms*", "rev-vdW-DF2": -1.67, "r²SCAN+rVV10": -1.67, "optB88-vdW": -1.82, "RPBE": -0.66, "range": "1.16 eV, 80% of their mean size (0.15 eV without RPBE)", "signs": "agree"}, "formation_energy_eV": {"reaction": "5 CH4(g) + SiH4(g) → vtms* + 6 H2(g)", "rev-vdW-DF2": 1.47, "r²SCAN+rVV10": 1.8, "optB88-vdW": 1.26, "RPBE": 3.02, "range": "1.76 eV, 93% of their mean size (0.54 eV without RPBE)", "signs": "agree"}, "desorption": {"about": "Whole, by detailed balance with an ideal gas, assuming that every collision sticks with no barrier, on 15 sites a nm². It may react sooner. The adsorbate's atoms vibrate harmonically on a rigid slab, with imaginary modes and those under 50 cm⁻¹ raised to that, which understates the entropy of what is loosely bound.", "°C": [200, 300, 400], "rev-vdW-DF2_zero_point_change_on_adsorbing_eV": -0.01, "free_energy_of_adsorption_at_10_Pa_eV": {"rev-vdW-DF2": [-0.3, -0.02, 0.27], "r²SCAN+rVV10": [-0.3, -0.02, 0.26], "optB88-vdW": [-0.46, -0.17, 0.11], "RPBE": [0.7, 0.99, 1.27]}, "log10_rate_constant_per_s": {"rev-vdW-DF2": [0.7, 3.7, 5.8], "r²SCAN+rVV10": [0.7, 3.7, 5.8], "optB88-vdW": [-0.9, 2.4, 4.7], "RPBE": [11.4, 12.5, 13.3], "range": [12.3, 10.1, 8.6], "range_without_RPBE": [1.6, 1.3, 1.1]}}, "in_rev-vdW-DF2": {"bonded": "C to 1 Al (×2)", "bonds_to_the_slab_Å": {"C1–Al(s)": [2.03], "C4–Al(s)": [2.03]}, "own_bonds_Å": {"C1–C4": 1.54, "C4–Si6": 1.89, "Si6–C7": 1.89, "Si6–C11": 1.89, "Si6–C15": 1.89}, "bader_charge_e": -1.35, "bader_charges_e": {"C1": -0.61, "C4": -1.29, "Si6": 2.77, "C7": -0.7, "C11": -0.69, "C15": -0.7}, "work_function_eV": {"clean": 4.09, "with_it": 4.26}, "largest_move_of_a_slab_atom_Å": 0.56, "wavenumbers_cm-1": "39 50 61 108 119 131 148 154 161 173 210 213 255 309 423 493 591 607 655 665 670 695 726 749 818 823 838 882 933 1014 1054 1195 1228 1230 1239 1364 1395 1397 1400 1408 1413 1418 2819 2876 2911 2919 2921 2938 2979 2988 2999 3002 3005 3012", "poses_and_their_eV_above_it_on_the_structures_mesh": [["C to 1 Al (×2)", 0.0], ["C to 1 Al (×2)", 0.09]], "structure_Å": "C1 0.00 0.00 2.04; H2 -0.34 -0.64 2.87; H3 1.09 0.12 2.17; C4 -0.70 1.37 2.05; H5 -1.80 1.21 2.07; Si6 -0.31 2.39 3.59; C7 -1.34 3.97 3.58; H8 -2.41 3.75 3.51; H9 -1.18 4.55 4.51; H10 -1.08 4.63 2.74; C11 -0.76 1.41 5.14; H12 -0.16 0.48 5.21; H13 -1.82 1.12 5.14; H14 -0.57 2.00 6.05; C15 1.52 2.82 3.66; H16 2.15 1.91 3.70; H17 1.75 3.41 4.56; H18 1.84 3.41 2.79; Al(s) -0.21 -1.04 0.32; Al(s) -0.46 2.36 0.30"}, "run_times": ["a search for a fragment's poses with the learned potential PET-MAD (133 atoms): 1,382 s on 16 vCPUs (AMD EPYC).", "relaxations with a learned potential, and not DFT (133 atoms): 13 s on one shared H100.", "rev-vdW-DF2 relaxation of a slab, 3 runs (115 to 133 atoms): 89 to 264 s each on 16 vCPUs (AMD EPYC, Intel Xeon).", "rev-vdW-DF2 single point on a slab, with a search for lower electronic states, 3 runs (115 to 133 atoms): 36 to 837 s each on 16 vCPUs (AMD EPYC, Intel Xeon).", "r²SCAN+rVV10 single point on a slab, with a search for lower electronic states, 2 runs (115 to 133 atoms): 228 to 489 s each on 16 vCPUs (AMD EPYC, Intel Xeon).", "optB88-vdW single point on a slab, with a search for lower electronic states, 2 runs (115 to 133 atoms): 135 s each on 16 vCPUs (AMD EPYC, Intel Xeon).", "RPBE single point on a slab, with a search for lower electronic states, 2 runs (115 to 133 atoms): 85 to 128 s each on 16 vCPUs (AMD EPYC, Intel Xeon).", "rev-vdW-DF2 force constants of an adsorbate by finite differences in the DFT code, 3 runs (133 atoms): 817 to 1,207 s each on 16 vCPUs (AMD EPYC)."]}